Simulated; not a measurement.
{"formula": "CaSn2O3", "space_group": "Pnma", "property": "refractive index and optical absorption", "method": {"name": "r²SCAN+rVV10 by independent particles, moved to HSE06's gap, without excitons, local fields, phonons or spin–orbit coupling", "program": "dft", "known_error": "In our tests on 54 crystals with direct gaps over 1.2 eV, it missed the refractive index measured below the gap by 3% on average, while Abbe numbers were about a quarter too high, and absorption near the edge was often only half the measured."}, "notes": ["Local fields would lower the index and the absorption most for light polarised perpendicular to its layers. In our tests on four layered semiconductors, that index less the one within the layers was 0.2 to 0.6 too high, so a large birefringence may be half the real one, and a small one many times too small or of the wrong sign.", "The onsets share the error of HSE06's gap. In our tests on 31 oxides and halides of Zn, Cd, Ga, In, Ge, Sn or Sb, HSE06's gap was nearly always narrower than the measured one, by 0.55 eV on average.", "Coordinates of k are in the reciprocal axes of the conventional cell.", "The remaining notes are on the crystal's structure and ground state.", "The gap in r²SCAN+rVV10 is typically 20 to 30% too narrow, by our tests."], "structure": {"cell": {"a": 5.722, "b": 13.943, "c": 5.387}, "sites": [["Ca", "4c", 0.2269, 0.25, 0.0368], ["Sn", "8d", 0.2339, 0.6029, 0.0032], ["O", "4c", 0.3175, 0.25, 0.6193], ["O", "8d", 0.0074, 0.6429, 0.7196]], "relaxed_in": "r²SCAN+rVV10", "starting_structure": "a calculated one from the Open Quantum Materials Database"}, "values": {"refractive_index_at_long_wavelengths": 2.33, "electronic_permittivity": 5.44, "refractive_index_at_589_nm": 2.57, "refractive_index_at_589_nm_by_polarisation": {"along a": 2.7, "along b": 2.49, "along c": 2.53}, "birefringence_at_long_wavelengths": 0.076, "birefringence_at_589_nm": 0.207, "abbe_number": null, "onset_of_direct_absorption_at_1_per_μm_eV": 2.51, "onset_above_band_gap_eV": 0.4, "onset_of_direct_absorption_at_10_per_μm_eV": 2.98, "direct_absorption_at_589_nm_per_μm": 0, "efficiency_of_an_ideal_solar_cell_0.5_μm_thick_by_direct_absorption_percent": 12.3}, "ground_state": {"method": "r²SCAN+rVV10", "program": "dft", "energy_above_hull_meV_per_atom": 114, "magnetic_order": "none"}, "notes_on_the_results": {"notes": ["Every transition is moved up by 0.40 eV, which makes the least direct gap 2.18 eV, as in HSE06. The band gap in HSE06 is 2.11 eV, and without phonons nothing is absorbed between the two.", "The transition across r²SCAN+rVV10's least direct gap, at a point near k = (0, 0, 0.07), is weak: its Kane energy 2|p|²/m is 0.06 eV, as a mean over polarisations (0.00 along a, 0.00 along b and 0.19 along c). The first transition at that point whose mean Kane energy is 1 eV or more lies 0.66 eV higher.", "Direct absorption that is under 1 per μm, but can still matter in a thick piece, begins at the least direct gap of 2.18 eV.", "Some polarisation reaches 1 per μm at 2.36 eV, and at 3.02 eV all of them do, a spread of 0.66 eV. By axis, it is first reached at 2.36 eV along a, 3.02 eV along b and 2.76 eV along c.", "Up to 9 eV, the mean ε₂, smoothed, has peaks of 9.0 at 3.8 eV and 4.2 at 5.8 eV.", "The mean index rises by 0.2702 from 656 to 486 nm, for an Abbe number of 5.8, which doesn't count, since the crystal absorbs at or near those wavelengths.", "Sunlight (AM1.5G) offers 12.3 mA/cm² above the band gap of 2.11 eV, of which a film 500 nm thick on a mirror, with no reflection at its front, absorbs 7.5 by direct transitions. With only the radiative loss of a perfect absorber with that gap, a film's efficiency would be 12.3%."]}, "run_times": {"this_property": ["HSE06 single point with band energies (24 atoms, 30 k-points, bands at 7 k-points): 28 s on 16 vCPUs (AMD EPYC 9R45).", "r²SCAN+rVV10 single point with independent-particle optics, 2 runs (24 atoms, 36 k-points): 81 s (1 k-point for the optics, 57 empty bands) and 29 min (106 empty bands) on 4 vCPUs (AMD EPYC).", "Together these used 2.1 vCPU-hours."]}}